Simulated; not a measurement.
{"formula": "PrNiO3", "space_group": "R-3c", "property": "plasma frequency and Fermi velocity", "method": {"name": "r²SCAN+U (U = 2.4 eV on Ni)", "program": "Our DFT code and BoltzTraP2 26.3.1", "known_error": "In our tests on 28 metals, its plasma frequencies missed the measured ones by 13% in the median and were mostly too high, most of all in the magnets Fe and FeSn, at 1.7 and 2.6 times the measured."}, "notes": ["BoltzTraP2 interpolated the bands from 10425 irreducible k-points. The sums over the Fermi surface are at 300 K, without spin–orbit coupling. The plasma frequency is Drude's, unscreened. All electrons are taken to have one mean free path λ, which isn't calculated. Correlations that make electrons heavier are left out.", "These figures depend on the U, and this method can leave a real Mott insulator metallic.", "These are the figures of the magnetic order that is given, and can change much with that order.", "The remaining notes are on the crystal's structure and ground state.", "Pr is calculated as trivalent, with its 4f electrons held in the core, so their moment and levels are left out. Its PAW file is pslibrary's, regenerated with an added f projector that was set by agreement with VASP.", "r²SCAN+U can choose the wrong magnetic order, or give one to a crystal that really has none."], "caution": "The crystal's structure or ground state is in some doubt; see the notes after the results.", "structure": {"cell": {"a": 5.477, "c": 12.936}, "sites": [["Pr", "6a", 0, 0, 0.25], ["Ni", "6b", 0, 0, 0], ["O", "18e", 0.4394, 0, 0.25]], "relaxed_in": "r²SCAN+U (U = 2.4 eV on Ni)", "starting_structure": "a calculated one from the Materials Project"}, "values": {"plasma_frequency_eV": 2.8, "rms_fermi_velocity_1e5_m_per_s": 5.12, "resistivity_times_mean_free_path_1e-16_ohm_m2": 35.2, "lowest_plasma_frequency_eV": 2.78, "highest_plasma_frequency_eV": 2.85, "resistivity_times_mean_free_path_along_best_axis_1e-16_ohm_m2": 35.0, "resistivity_times_mean_free_path_along_worst_axis_1e-16_ohm_m2": 35.2, "spin_polarisation_of_current_percent": 100}, "ground_state": {"method": "r²SCAN+U", "program": "our DFT code", "energy_above_hull_meV_per_atom": 0, "magnetic_order_without_4f_moments": "ferromagnetic"}, "notes_on_the_results": {"notes": ["The plasma frequency is 2.78 eV in the ab plane and 2.85 along c, with a root mean square of 2.80.", "The resistivity times λ is 35.2 × 10⁻¹⁶ Ω m² in the ab plane and 35.0 along c, with a harmonic mean of 35.2.", "The mean plasma frequency is 2.80 eV for the majority spin and 0.00 eV for the minority spin, which add in squares. In these sums the two spins have 0.13 and 0.00 states per eV and atom. With one relaxation time, the current's spin polarisation is 100%, in favour of the majority spin.", "The remaining notes are on the crystal's structure and ground state.", "The Ni ions lie on a symmetry axis and, by a rough count from the net moment, may have their d level partly filled, and no run started from a Jahn–Teller distortion that alternates from ion to ion. So r²SCAN+U could have missed a gap that needs such a distortion, or an order of the orbitals or charges.", "The crystal comes out as a metal with its U, which suits insulators: a U favours moments, and an order of charges or orbitals that would open a gap can be missed."]}, "run_times": {"this_property": ["Our DFT code, r²SCAN+U single point with band energies, 28 runs (10 atoms, 9×9×9 k-mesh, spin-polarised): from 13 s (bands at 85 k-points) to 39 s (bands at 802 k-points) on 16 vCPUs (AMD EPYC), summing to 12 min.", "BoltzTraP2, band interpolation and Boltzmann transport, 4 runs (10 atoms, 4 bands): from 5 s (489 irreducible k-points) to 14 s (1,313 irreducible k-points) on 4 vCPUs (AMD EPYC), summing to 31 s.", "BoltzTraP2, band interpolation and Boltzmann transport, 2 runs (10 atoms, 4 bands): 59 s (3,588 irreducible k-points) and 7.6 min (10,425 irreducible k-points) on 32 vCPUs (AMD EPYC).", "Together these used 7.9 vCPU-hours."]}}